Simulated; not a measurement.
{"formula": "La3Pd4Ga4", "space_group": "Immm", "property": "plasma frequency and Fermi velocity", "method": {"name": "r²SCAN", "program": "The DFT code and BoltzTraP2 26.3.1", "known_error": "In our tests on 28 metals, its plasma frequencies missed the measured ones by 13% in the median and were mostly too high, most of all in the magnets Fe and FeSn, at 1.7 and 2.6 times the measured."}, "notes": ["BoltzTraP2 interpolated the bands from 1149 irreducible k-points. The sums over the Fermi surface are at 300 K, without spin–orbit coupling. The plasma frequency is Drude's, unscreened. All electrons are taken to have one mean free path λ, which isn't calculated. Correlations that make electrons heavier are left out."], "structure": {"cell": {"a": 4.113, "b": 4.434, "c": 25.969}, "sites": [["La", "2a", 0, 0, 0], ["La", "4j", 0.5, 0, 0.3534], ["Pd", "4i", 0, 0, 0.2522], ["Pd", "4j", 0.5, 0, 0.099], ["Ga", "4i", 0, 0, 0.4507], ["Ga", "4j", 0.5, 0, 0.1977]], "relaxed_in": "r²SCAN", "starting_structure": "a calculated one from the Alexandria database"}, "values": {"plasma_frequency_eV": 3.62, "rms_fermi_velocity_1e5_m_per_s": 4.1, "resistivity_times_mean_free_path_1e-16_ohm_m2": 16.2, "lowest_plasma_frequency_eV": 2.45, "highest_plasma_frequency_eV": 4.43, "resistivity_times_mean_free_path_along_best_axis_1e-16_ohm_m2": 10.8, "resistivity_times_mean_free_path_along_worst_axis_1e-16_ohm_m2": 35.9}, "ground_state": {"method": "r²SCAN", "program": "dft", "energy_above_hull_meV_per_atom": 17, "magnetic_order": "none"}, "notes_on_the_results": {"notes": ["The plasma frequency is 4.43 eV along a, 3.70 along b and 2.45 along c, with a root mean square of 3.62. On their own k-mesh, these sums have 0.64 states per eV and atom at the Fermi level.", "The resistivity times λ is 10.8 × 10⁻¹⁶ Ω m² along a, 15.3 along b and 35.9 along c, with a harmonic mean of 16.2.", "The remaining notes are on the crystal's structure and ground state.", "The crystal lies 17 meV per atom above another structure of this formula, one built by analogy with a form of La₃Pd₄Al₄, in space group Immm too but with its atoms arranged differently."]}, "run_times": {"this_property": ["r²SCAN single point with band energies, 7 runs (11 atoms, 200 k-points): from 15 s (bands at 75 k-points) to 49 s (bands at 1,149 k-points) on 16 vCPUs (Intel Xeon), summing to 3.5 min.", "BoltzTraP2, band interpolation and Boltzmann transport, 4 runs (11 atoms, 11 bands): from 3 s (75 irreducible k-points) to 8 s (1,149 irreducible k-points) on 4 vCPUs (Intel Xeon), summing to 20 s.", "Together these used 57 vCPU-minutes."]}}